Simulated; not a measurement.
{"formula": "Cu3NbSeS3", "space_group": "R3m", "property": "surface energy and band edges", "of": {"face": "(1 1 -2 0)", "termination": "half a plane of Cu2S2, with CuNbSeS at 1.91 Å beneath it as cut"}, "method": {"name": "r²SCAN on a slab, with HSE06 for the band edges that are marked so", "program": "dft", "known_error": "In our tests on ten faces, ionisation energies were on average 0.4 eV off in HSE06 and 0.8 in r²SCAN, and up to 1.1 and 1.7 too low (MgO), and seven faces' affinities 0.3 and 0.4 eV off on average, and up to 0.9 and 1.2; the surface energy is untested."}, "notes": ["The band edges are the crystal's own, and leave out the face's states in the gap.", "The cut leaves half of one plane on each side, and a face that ends in a whole plane can have very different values.", "The slab is bare and stoichiometric. A learned potential (PET-OMat) chose its cut and starting positions, from which r²SCAN relaxed it, with its middle held. A reconstruction may have been missed.", "The remaining notes are on the crystal's structure and ground state.", "r²SCAN puts Cu's and Ag's filled d levels too high, so such a compound's gap is typically 0.6 to 1.1 eV too narrow, and can close."], "values": {"surface_energy_J_per_m2": 0.65, "ionisation_energy_eV": 4.97, "electron_affinity_eV": 3.25, "ionisation_energy_hse06_eV": 5.46, "electron_affinity_hse06_eV": 2.99, "gap_at_face_eV": 1.52, "empty_surface_states_below_conduction_bottom_eV": 0.21, "tensile_surface_stress_averaged_over_directions_N_per_m": 0.1, "outer_atoms_move_out_from_slab_middle_A": {"S": 0.0, "Cu": -0.42}}, "structure": {"cell": {"a": 7.885, "c": 9.412}, "sites": [["Cu", "9b", 0.1637, 0.8363, 0], ["Nb", "3a", 0, 0, 0.1705], ["Se", "3a", 0, 0, 0.4296], ["S", "9b", 0.1743, 0.8257, 0.7528]], "relaxed_in": "r²SCAN", "starting_structure": "a calculated one from the Open Quantum Materials Database", "slab": {"atoms": 40, "thickness_A": 19.7, "surface_cell": {"a": 5.53, "b": 7.75, "gamma": 91.4}}}, "ground_state": {"method": "r²SCAN", "program": "dft", "energy_above_hull_meV_per_atom": 0, "magnetic_order": "none"}, "notes_on_the_results": {"notes": ["The cut breaks 4.7 Cu–S (2.33 Å) and 4.7 Cu–Se (2.49 Å) bonds per nm², besides 4.7 Cu–Nb (2.78 Å) contacts, for the two new faces together.", "Another cut of this face gives 0.64 J/m²."]}, "run_times": {"this_property": ["The learned potential PET-OMat, first guess at the structure, which DFT may not use (8 atoms): 11 s on 4 vCPUs (AMD EPYC).", "The learned potential PET-OMat, screening and relaxations of candidate slabs, 4 runs (at most 128 atoms): from 76 s (1 face) to 5.0 min (12 faces) on 16 vCPUs (AMD EPYC), summing to 9.1 min.", "r²SCAN single point, 11 runs: from 16 s (32 atoms, 16 k-points, cell with vacuum) to 91 s (48 atoms, 49 k-points, cell with vacuum) on 16 vCPUs (AMD EPYC), summing to 7.5 min.", "r²SCAN single point, 13 runs: from 9 s (8 atoms, 72 k-points) to 81 s (8 atoms, 1,029 k-points) on 4 vCPUs (AMD EPYC), summing to 7.5 min.", "r²SCAN relaxation in a fixed cell, 6 runs (9 k-points, cell with vacuum): from 19 s (24 atoms, 5 steps) to 63 s (64 atoms, 5 steps) on 16 vCPUs (AMD EPYC), summing to 3.5 min.", "r²SCAN single point with band energies, 3 runs (cell with vacuum): from 61 s (40 atoms, 12 k-points, bands at 29 k-points) to 92 s (64 atoms, 9 k-points, bands at 16 k-points) on 16 vCPUs (AMD EPYC), summing to 3.8 min.", "r²SCAN single point with band energies (8 atoms, 54 k-points, bands at 1 k-point): 8 s on 4 vCPUs (AMD EPYC).", "HSE06 single point with band energies (8 atoms, 54 k-points, bands at 4 k-points): 24 s on 16 vCPUs (AMD EPYC).", "HSE06 single point, 3 runs (cell with vacuum): from 44 s (24 atoms, 6 k-points) to 81 s (48 atoms, 4 k-points) on 16 vCPUs (AMD EPYC), summing to 2.8 min.", "Together these used 7.7 vCPU-hours.", "These runs were for 6 cuts of its faces together."]}}